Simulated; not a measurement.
{"formula": "YS", "space_group": "Fm-3m", "property": "the elastic constants, and the bulk, shear and Young's moduli", "method": {"name": "small strains, starting from the crystal as relaxed in r²SCAN+D3", "program": "our DFT code", "run_in": "r²SCAN+D3", "as_run": ["Our DFT code strained the relaxed crystal, in r²SCAN+D3."], "in_general": "The cell is strained slightly along each independent direction, its atoms are relaxed, and the elastic constants are read from the stresses, in the ground state's own method and magnetic order. The moduli are Hill's means for a dense polycrystal at 0 K. They say how a perfect crystal gives at first, and nothing of when it yields or breaks. Our DFT code, VASP or ABINIT gives the forces and stresses, and our own scripts fit the constants to them. Outside our DFT code they also relax the atoms, and they correct VASP's stress for its cutoff."}, "notes": ["Our DFT code strained the relaxed crystal, in r²SCAN+D3."], "caution": "Some of these results are doubtful; see the notes after them.", "values": {"bulk_modulus_in_GPa": 104, "shear_modulus_in_GPa": 50, "Young's_modulus_in_GPa": 130}, "structure": {"cell": {"a": 5.498}, "sites": [["Y", "4a", 0, 0, 0], ["S", "4b", 0.5, 0.5, 0.5]], "relaxed_in": "r²SCAN+D3", "starting_structure": "a measured one from the Crystallography Open Database"}, "notes_on_the_results": {"notes": ["Elastic constants in GPa (atoms relaxed under strains of about 2%): C₁₁ = 256, C₁₂ = 27.6, C₄₄ = 26.8.", "A polycrystal, by Hill's mean: bulk modulus 104 GPa, shear modulus 50.2 GPa, Young's modulus 130 GPa, Poisson's ratio 0.29. The crystal is so anisotropic that the mean is only a rough guide, since Reuss's and Voigt's bounds put the shear modulus between 38.6 and 61.8 GPa."]}, "run_times": {"this_calculation": ["Our DFT code, r²SCAN+D3 relaxation in a fixed cell for the elastic constants, 2 runs (2 atoms, 21×21×21 k-mesh, 1 step): 6 to 9 s each on 16 vCPUs."]}}